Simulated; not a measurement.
{"formula": "La2Rh4ZnGa3", "space_group": "P-4m2", "property": "electric field gradients and quadrupole couplings", "method": {"name": "r²SCAN", "program": "dft", "known_error": "In our tests on 74 crystals, 83 quadrupole couplings of various elements lay typically 10% from the measured ones, and within 25% four times in five, though small ones can be far off."}, "notes": ["The gradients are for atoms at rest. Vzz is the tensor's principal value of largest size. A coupling is the size of eQVzz/h, for the isotope's tabulated quadrupole moment Q (Stone, IAEA, INDC(NDS)-0833, 2021). A site's number counts its element's sites in the structure's order."], "caution": "Some of these results are doubtful; see the notes after them.", "structure": {"cell": {"a": 4.318, "c": 10.054}, "sites": [["La", "2g", 0, 0.5, 0.2408], ["Rh", "1a", 0, 0, 0], ["Rh", "1b", 0.5, 0.5, 0], ["Rh", "2g", 0, 0.5, 0.6287], ["Zn", "1c", 0.5, 0.5, 0.5], ["Ga", "1d", 0, 0, 0.5], ["Ga", "2g", 0, 0.5, 0.8775]], "relaxed_in": "r²SCAN", "starting_structure": "a calculated one from the Alexandria database"}, "values": {"sites": {"La": {"Vzz_1e21_V_per_m2": 0.79, "asymmetry": 0.19, "isotope": "139La", "quadrupole_coupling_size_MHz": 3.94, "highest_NQR_line_MHz": 0.842}, "Rh1": {"Vzz_1e21_V_per_m2": 9.73, "asymmetry": 0.0}, "Rh2": {"Vzz_1e21_V_per_m2": 9.91, "asymmetry": 0.0}, "Rh3": {"Vzz_1e21_V_per_m2": -5.96, "asymmetry": 0.02}, "Zn": {"Vzz_1e21_V_per_m2": 0.76, "asymmetry": 0.0, "isotope": "67Zn", "quadrupole_coupling_size_MHz": 2.25, "highest_NQR_line_MHz": 0.674}, "Ga1": {"Vzz_1e21_V_per_m2": -1.04, "asymmetry": 0.0, "Vzz_axis": "along c", "isotope": "69Ga", "quadrupole_coupling_size_MHz": 4.31, "highest_NQR_line_MHz": 2.15}, "Ga2": {"Vzz_1e21_V_per_m2": -3.86, "asymmetry": 0.03, "Vzz_axis": "along c (towards a neighbouring Rh)", "isotope": "69Ga", "quadrupole_coupling_size_MHz": 16.0, "highest_NQR_line_MHz": 7.98}}}, "ground_state": {"method": "r²SCAN", "program": "dft", "energy_above_hull_meV_per_atom": 11, "magnetic_order": "none"}, "notes_on_the_results": {"notes": ["By Löwdin's projections, Ga1's p orbital along the axis of Vzz holds 0.75 electrons, and the two across it 0.78 each on average; Ga2's p orbital along the axis of Vzz holds 0.82 electrons, and the two across it 0.72 each on average. These counts move charge from anions to cations, so they compare only between sites with like neighbours, and to about 0.03 electron. In our tests an imbalance of under 0.2 electron followed the gradient poorly.", "At La, Rh1, Rh2, Rh3 and Zn, a coarser mesh of k-points may change the gradient by up to a quarter, or by 0.04 × 10²¹ V/m² where it is small."]}, "run_times": {"this_property": ["r²SCAN single point with electric field gradients (10 atoms, 2,250 k-points): 34 s on 16 vCPUs (AMD EPYC).", "r²SCAN single point with electric field gradients (10 atoms, 968 k-points): 54 s on 4 vCPUs (AMD EPYC).", "r²SCAN single point (10 atoms, 486 k-points): 46 s on 4 vCPUs (AMD EPYC).", "Together these used 16 vCPU-minutes."]}}